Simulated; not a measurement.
{"material": "amorphous Si₅₁Mg₂₈Y₂₁ oxynitride with 28% N", "family": "silicate, aluminate and oxynitride glasses", "design": {"Al": 0, "Mg": 28, "Sr": 0, "La": 0, "Y": 21, "Sc": 0, "Ta": 0, "Ti": 0, "nitrogen": 28}, "nominal_atomic_percent": {"Si": 21.1, "Mg": 11.59, "Y": 8.69, "O": 42.21, "N": 16.41}, "method": "A learned potential (a NEP fitted to r²SCAN) cooled 16 melts of about 400 atoms from 3948 K at 7 K/ps in LAMMPS. Anions were kept from pairing in the melts, and any percentage of N in the name is of the anions. The densities and neighbours are the potential's, at 300 K, over the 16 that stayed amorphous. The mean coordination counts the anions around a cation, which lie within 2.7 Å of Mg, 2.1 Å of Si and 3 Å of Y, or 0.1 Å more for nitrogen. The neighbours are counted in the same way. The rest are means over small cells, which the potential quenched faster. r²SCAN in the DFT code relaxed the atoms without spin, in a cell whose volume the potential had set, and HSE06 was run on the result. A gap lies between a cell's highest filled and lowest empty levels at Γ, so tail and defect states count. The formation energy is from the elements' crystals and O₂ and N₂ molecules, with no correction. The quench is many orders of magnitude faster than any real melt's, and the glass has no hydrogen or pores, so a deposited film may be denser or lighter. This composition may crystallise, unmix or lose nitrogen when it is really melted.", "check_against_measurements": {"summary": "This method's density was compared with 56 measurements on bulk silicate, aluminate and oxynitride glasses, of which 23 were new after the potential's last refit. It was 4% low on average and 11% low at worst, in the only glass with Ta, and a change between two glasses was off by 3.7% (root mean square). Only one glass had Ti, and every one with nitrogen also had Mg, Sr, Sc, Y or La. The number density is the same quantity over the known mean mass, so it has the same errors. No deposited film was compared, and nor was any gap, formation energy or coordination number.", "properties": {"density": {"bar": "met", "least_change_taken_as_resolved": "8%"}, "number density": {"bar": "met", "least_change_taken_as_resolved": "8%"}}}, "density_g_per_cm3": {"mean": 3.395, "standard_error": 0.011}, "atoms_per_nm3": {"mean": 80.117, "standard_error": 0.229}, "mean_coordination": {"mean": 4.784, "standard_error": 0.013}, "formation_energy_ev_per_atom": {"mean": -2.563, "standard_error": 0.004}, "r2scan_gap_ev": {"mean": 3.459, "standard_error": 0.059}, "hse06_gap_ev": {"mean": 4.342, "standard_error": 0.055}, "each_glass_density_g_per_cm3": [3.389, 3.383, 3.336, 3.402, 3.362, 3.41, 3.472, 3.38, 3.412, 3.405, 3.381, 3.469, 3.402, 3.424, 3.301, 3.387], "neighbours": {"Mg": {"O": {"number": 3.76, "distance_angstrom": 2.091}, "N": {"number": 1.081, "distance_angstrom": 2.213}}, "Si": {"O": {"number": 2.339, "distance_angstrom": 1.654}, "N": {"number": 1.664, "distance_angstrom": 1.72}}, "Y": {"O": {"number": 5.059, "distance_angstrom": 2.38}, "N": {"number": 1.548, "distance_angstrom": 2.512}}}, "small_cells": {"asked": 6, "relaxed": 6, "with_hse06": 6, "whose_relaxation_ended_early": 0, "with_crystalline_order": 0}, "run_times": ["a learned potential's quench at 7 K/ps in LAMMPS, 4 melts to a run, 4 runs (399 to 403 atoms): 4,473 to 4,712 s each on 4 vCPUs (AMD EPYC).", "a learned potential's quench of 6 small cells in LAMMPS (80 atoms): 290 s on 4 vCPUs (AMD EPYC).", "r²SCAN relaxation, 6 runs (79 to 80 atoms): 28 to 66 s each on 16 vCPUs (Intel Xeon).", "r²SCAN single point, 6 runs (79 to 80 atoms): 10 to 11 s each on 16 vCPUs (Intel Xeon).", "HSE06 single point, 6 runs (79 to 80 atoms): 19 to 40 s each on 16 vCPUs (Intel Xeon)."]}